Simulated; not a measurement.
{"formula": "GaNbF6", "space_group": "P312", "property": "band gap", "method": {"name": "HSE06, without phonons or spin–orbit coupling, but for the values that name the coupling", "program": "dft", "known_error": "We have no test on such crystals, and in our tests on other compounds of early transition metals HSE06 was usually wider than the measured gap, mostly an edge of absorption, by 0.4 to 1.0 eV."}, "values": {"band_gap_eV": 4.27, "gap_type": "indirect", "valence_top_at": "A", "conduction_bottom_at": "L", "least_direct_gap_eV": 4.43, "least_direct_gap_at": "A", "band_gap_with_spin_orbit_eV": 4.25}, "structure": {"cell": {"a": 5.3, "c": 5.81}, "sites": [["Ga", "1a", 0, 0, 0], ["Nb", "1d", "1/3", "2/3", 0.5], ["F", "6l", 0.0415, 0.3747, 0.3079]], "relaxed_in": "r²SCAN", "starting_structure": "a calculated one from the Alexandria database"}, "ground_state": {"method": "r²SCAN", "program": "dft", "energy_above_hull_meV_per_atom": 75, "band_gap_eV": 3.49, "magnetic_order": "none"}, "notes_on_the_results": {"notes": ["The gap with spin–orbit coupling is HSE06's, less the 0.02 eV that the coupling takes from the gap in r²SCAN on this structure."]}, "run_times": {"this_property": ["HSE06 single point with band energies (8 atoms, 4×4×4 k-mesh, bands at 2 k-points): 23 s on 16 vCPUs (AMD EPYC).", "r²SCAN+SOC single point with band energies (8 atoms, 81 k-points, with a search for the band edges over many further k-points): 13 s on 16 vCPUs (AMD EPYC).", "Together these used 9.6 vCPU-minutes.", "Of these, the runs added for a study of the band edges with spin–orbit coupling (methods run: r²SCAN+SOC) used 3.5 vCPU-minutes.", "A calculation may also rest on runs that weren't added for it."]}}